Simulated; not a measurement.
{"formula": "Ni13Ir3", "space_group": "Amm2", "property": "magnetocrystalline anisotropy and orbital moments", "method": {"name": "r²SCAN with spin–orbit coupling, in the projected form, by second variation, summed by tetrahedra, without the spins' canting", "program": "dft", "known_error": "On 20 ferromagnetic metals in our tests, given their measured structures and orders, it had the measured easy direction for 16 and the anisotropy constant within a factor of two for 10, but another order can reverse its sign. r²SCAN has no unique form for spins that can tilt. On 60 random magnets with small cells, in the DFT code but with smearing, older PAW data and coarser k-meshes, the spin–orbit part in its multicollinear form, which we trust less, differed from the projected form's by a median of 21%, and had the other sign for 6."}, "notes": ["With so heavy an element, second variation can be a third off a self-consistent result.", "The anisotropy is for 0 K, and includes the dipolar energy. We haven't tested the orbital moments against measurements.", "An element's sites are numbered as they come in the structure.", "The remaining notes are on the crystal's structure and ground state.", "The magnetic orders were compared without spin–orbit coupling, which is strong on Ir, and can change which is lowest.", "r²SCAN can give a metal moments that are too large, or that the real one lacks, and can choose the wrong order."], "caution": "Some of these results are doubtful; see the notes after them.", "values": {"anisotropy_constant_MJ_per_m3": 0.22, "anisotropy_energy_meV_per_magnetic_atom": 0.016, "easy_axis": "a", "hard_axis": "c", "direction_is_clear_of_the_k_point_error": false, "spin_magnetisation_T": 0.78, "orbital_moments_μB": {"spins along a": {"Ni1": 0.066, "Ni2": 0.059, "Ni3": 0.069, "Ni4": 0.063, "Ni5": 0.057, "Ni6": 0.04, "Ni7": 0.04, "Ir1": 0.076, "Ir2": 0.142}, "spins along b": {"Ni1": 0.047, "Ni2": 0.028, "Ni3": 0.049, "Ni4": 0.037, "Ni5": 0.059, "Ni6": 0.049, "Ni7": 0.057, "Ir1": 0.075, "Ir2": 0.133}}}, "structure": {"cell": {"a": 7.144, "b": 7.141, "c": 7.142}, "sites": [["Ni", "2a", 0, 0, 0], ["Ni", "2a", 0, 0, 0.4886], ["Ni", "2b", 0.5, 0, 0.4917], ["Ni", "4c", 0.2473, 0, 0.2485], ["Ni", "4d", 0, 0.2452, 0.2451], ["Ni", "4e", 0.5, 0.246, 0.2456], ["Ni", "8f", 0.2463, 0.2487, 0.495], ["Ir", "2b", 0.5, 0, 0.9997], ["Ir", "4c", 0.2456, 0, 0.7422]], "relaxed_in": "r²SCAN", "starting_structure": "a calculated one from the Alexandria database"}, "ground_state": {"method": "r²SCAN", "program": "dft", "energy_above_hull_meV_per_atom": 27, "magnetic_order": "ferromagnetic"}, "notes_on_the_results": {"notes": ["Spin–orbit coupling is added to the collinear state by second variation. In r²SCAN the spin moments within atomic spheres are Ni1 0.96, Ni2 0.78, Ni3 0.96, Ni4 0.81, Ni5 0.89, Ni6 0.80, Ni7 0.82, Ir1 0.56, Ir2 0.74 μB. The magnetic atoms are taken to be those of Ni1, Ni2, Ni3, Ni4, Ni5, Ni6, Ni7, Ir1 and Ir2.", "The easiest direction comes out as a. Spins along b cost 0.0158 meV per magnetic atom more, and along c, the hardest, 0.3225. The barrier between the first two is K = 0.22 MJ/m³, to within about 0.21 from the k-points and how they are summed. K is too near its error, so which direction is easier isn't settled.", "In meV per magnetic atom, the energy along b less that along a is made of +0.046 from spin–orbit coupling in second variation with smearing, −0.031 from removing the smearing and +0.000 from the dipolar fields between the atoms (without a sample's shape). Half the change in each element's spin–orbit energy is Ni +0.088, Ir −0.042. That splits what two elements cause together equally between them, and would add up to the first part if second order were exact. The shares leave out what removing the smearing adds, so they are at best a rough guide to which element causes the anisotropy.", "Orbital moments are means over a site's atoms, projected on orthogonalised (Löwdin) atomic orbitals, in second variation, and positive where parallel to the atom's spin.", "The anisotropy field 2|K|/M would be 0.72 T and the hardness 0.68, but no field, magnetic hardness or energy product is given as a value, since K's sign isn't settled.", "The dipolar part is summed over the spin density of the run without spin–orbit coupling. It leaves out each atom's field on itself, taking an atom to be all the points that lie nearest to it.", "In its projected form, r²SCAN sees the spin density only along the direction that is being tested, so a tilt of the spins away from that direction has no exchange field. Symmetry lets the spins cant when they lie along some of these directions. The projected form leaves out the energy of that canting, which can exceed the whole anisotropy, and reverse its sign.", "The finest k-mesh has 5,832 points. The directions' energies are summed on it by tetrahedra, which have no smearing but converge more slowly with the k-mesh. The density, the spin and orbital moments and the elements' shares have a Gaussian smearing of 0.1 eV. The PAW data and the cutoff, of 627 eV, are the defaults of the DFT code."]}, "run_times": {"this_property": ["r²SCAN single point (16 atoms, 216 k-points, spin-polarised): 2.1 min on 8 vCPUs (Intel Xeon).", "NumPy and SciPy, dipolar sum over the spin density: 12 s on 8 vCPUs (Intel Xeon).", "r²SCAN single point with force-theorem magnetic anisotropy, continued from the converged state, 2 runs (16 atoms, 216 k-points, spin-polarised): 21 min (1,728-point k-mesh for the non-self-consistent bands) and 56 min (5,832-point k-mesh for the non-self-consistent bands) on 8 vCPUs (Intel Xeon).", "Together these used 11 vCPU-hours."]}}